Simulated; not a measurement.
{"formula": "Fe7Zn", "space_group": "Fm-3m", "property": "optical response and colour of a metal", "method": {"name": "r²SCAN", "program": "dft", "known_error": "In our tests on 21 metals, its reflectance near 633 nm missed the measured one by 4 percentage points in the median, but by 19 to 28 in copper, TiN and AuAl₂, and in an earlier test by 38 in VN."}, "notes": ["The spectrum is that of independent particles, without local fields or spin–orbit coupling. The free electrons' damping isn't calculated, but taken as 0.1 eV. The transitions between bands are smeared by 0.1 eV, and their lifetimes, which would smooth peaks and dips, are left out.", "A reflectance is a flat surface's at normal incidence, and the colour is that of its mirror reflection in daylight. They and ε are means over polarisations. The film is free-standing and has that mean ε, and the sunlight is AM1.5G. The sphere is far smaller than the wavelength, and a value for a range is a mean over photon energy. The dip is the lowest clear local minimum from 390 to 750 nm, and its place is only rough.", "These are the figures of the magnetic order that is given, and can change much with that order. The plasma energy and colour can be far off if the moments are false.", "The lowest plasmon is taken as the first energy at which ε₁ rises through zero with an ε₂ under 2, or under 5 if that zero is sharp. The strongest peak of energy loss can lie far higher. Over 8 eV ε₁ often grazes zero, so the plasmon can be many eV wide, and another zero could have counted. Its energy hasn't been tested against measurement.", "The remaining notes are on the crystal's structure and ground state.", "r²SCAN puts the magnetic metals Cr, Fe and Co too low in energy beside many of their compounds, so one that has been made can seem unstable, most of all where that element is among its competing phases.", "r²SCAN can give a metal moments that are too large, or that the real one lacks, and can choose the wrong order."], "caution": "The crystal's structure or ground state is in some doubt; see the notes after the results.", "structure": {"cell": {"a": 7.299}, "sites": [["Fe", "4a", 0, 0, 0], ["Fe", "24d", 0, 0.25, 0.25], ["Zn", "4b", 0.5, 0.5, 0.5]], "relaxed_in": "r²SCAN", "starting_structure": "a calculated one from the Alexandria database"}, "values": {"unscreened_plasma_energy_of_free_electrons_eV": 5.01, "lowest_plasmon_eV": 12.6, "interband_onset_eV": null, "reflectance_percent": {"450 nm": 51, "550 nm": 58, "633 nm": 61, "650 nm": 62}, "permittivity_at_633_nm": {"ε1": -7.0, "ε2": 18}, "dip_in_reflectance": {"wavelength_nm": 440, "reflectance_percent": 50}, "interband_ε2": {"0.5 eV": 173, "0.75 eV": 58, "1 eV": 30, "1.25 eV": 23, "1.5 eV": 22, "2 eV": 17, "3 eV": 13, "5 eV": 5.0}, "plasmonic_quality_−ε1/ε2_at_633_nm": 0.39, "colour_CIELAB": {"L*": 81, "a*": -1, "b*": 6, "C*": 6}, "sunlight_absorbed_by_an_opaque_piece_percent": 34, "daylight_through_a_10_nm_film_percent": 25, "absorption_of_a_small_sphere_in_water_um2_per_um3": {"400 to 700 nm": 18, "700 to 1350 nm": 4.7}, "mean_interband_ε2_from_800_to_2500_nm": 49}, "ground_state": {"method": "r²SCAN", "program": "dft", "energy_above_hull_meV_per_atom": 65, "magnetic_order": "ferromagnetic"}, "notes_on_the_results": {"notes": ["The mean ε₁ first rises through zero at 6.65 eV, but with an ε₂ of 3.8 that is too damped to count as a plasmon. With such a loss a zero counts only if its width is under a fifth of its energy, and this one's width is 2.47 eV. The lowest zero that is sharp, or has little loss, is the plasmon at 12.60 eV.", "Up to 8 eV, the mean ε₂ of the transitions between bands has local peaks of 175 at 0.4 eV and 5.9 at 7.2 eV. It is already over 1 at 0.3 eV, the lowest energy that is looked at, so no onset is given. A clear window, in which it stays under 1 just above the plasmon, is looked for only where the plasmon lies under 5 eV.", "The absorption of a small sphere of it in water has no strong, clear peak between 0.5 and 5 eV, but rises to 105 μm² per μm³ by 5 eV. The sphere's plasmon needs ε₁ near −3.5 and a small ε₂.", "The remaining notes are on the crystal's structure and ground state.", "Another structure of this formula, one from Alexandria in space group I4/mmm, lies 47 meV per atom below the crystal."]}, "run_times": {"this_property": ["r²SCAN single point with independent-particle optics (8 atoms, 1,024 k-points, 140 bands, k·p interpolation between the k-points, spin-polarised): 3.4 min on 4 vCPUs (Intel Xeon)."]}}